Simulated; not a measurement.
{"formula": "C18H10F8", "space_group": "P-1", "property": "relaxed structure and formation energy", "method": {"name": "r²SCAN+rVV10", "program": "dft", "known_error": "On molecular and organic crystals with hydrogen in our tests, none with a Hubbard U, it put 14 formation energies 0.1 eV per atom below their measured enthalpies, and made volumes 5% too small, on average. Its competing phases and elements may have used any of our builds. Put on one zero, their energies agreed within 0.13 meV per atom in nine of ten, but about one magnetic run in fifty ended in another state."}, "notes": ["The hull is built from a list of measured and predicted phases of these elements, in the same method. Most of those were relaxed by a learned potential and then loosely by DFT, which in a few left the potential's cell as it was.", "The formation energy leaves out zero-point energy, which matters with so much hydrogen.", "The cohesive energy is relative to free atoms, and not to free molecules.", "An organic compound can lie far above the hull and still keep, since its bonds change only over high barriers.", "The groups are judged by their atoms' distances, and leave out bonds to metals.", "A label such as C1 counts that element's sites, in the structure's order.", "The formation energy is relative to graphite, H₂ molecules and F₂ molecules.", "Our list of phases has no other structure of this formula, so none was compared.", "In a crystal of molecules, the gap in r²SCAN+rVV10 was typically 35 to 45% narrower than by G₀W₀ in our tests."], "structure": {"cell": {"a": 4.716, "b": 7.601, "c": 10.931, "alpha": 104.68, "beta": 96.3, "gamma": 103.74}, "sites": [["C", "2i", 0.0374, 0.4042, 0.3531], ["C", "2i", 0.0536, 0.2554, 0.4014], ["C", "2i", 0.1205, 0.0087, 0.0487], ["C", "2i", 0.1581, 0.9178, 0.6421], ["C", "2i", 0.2012, 0.6216, 0.7427], ["C", "2i", 0.2117, 0.4591, 0.7957], ["C", "2i", 0.3281, 0.1749, 0.1078], ["C", "2i", 0.3929, 0.9414, 0.7378], ["C", "2i", 0.4232, 0.7959, 0.7915], ["H", "2i", 0.1312, 0.8801, 0.073], ["H", "2i", 0.14, 0.0321, 0.6024], ["H", "2i", 0.2093, 0.5366, 0.3894], ["H", "2i", 0.305, 0.2961, 0.0767], ["H", "2i", 0.4419, 0.923, 0.2285], ["F", "2i", 0.0178, 0.695, 0.2621], ["F", "2i", 0.2029, 0.5019, 0.9227], ["F", "2i", 0.2847, 0.2808, 0.495], ["F", "2i", 0.4606, 0.4023, 0.7819]], "relaxed_in": "r²SCAN+rVV10", "before_relaxation": {"source": "a measured one from the Crystallography Open Database", "space_group": "P-1", "cell": {"a": 4.783, "b": 7.703, "c": 11.29, "alpha": 104.71, "beta": 97.67, "gamma": 104.07}, "sites": [["C", "2i", 0.0424, 0.3989, 0.3525], ["C", "2i", 0.0521, 0.2517, 0.3987], ["C", "2i", 0.1209, 0.0108, 0.0494], ["C", "2i", 0.1607, 0.919, 0.6454], ["C", "2i", 0.193, 0.6264, 0.7436], ["C", "2i", 0.1976, 0.4644, 0.7945], ["C", "2i", 0.3318, 0.172, 0.1054], ["C", "2i", 0.3921, 0.9422, 0.741], ["C", "2i", 0.4167, 0.7984, 0.7932], ["H", "2i", 0.1308, 0.9046, 0.0761], ["H", "2i", 0.1487, 0.0182, 0.611], ["H", "2i", 0.1925, 0.5152, 0.3851], ["H", "2i", 0.3189, 0.2768, 0.0775], ["H", "2i", 0.4604, 0.9403, 0.2276], ["F", "2i", 0.03, 0.688, 0.265], ["F", "2i", 0.1871, 0.5049, 0.9164], ["F", "2i", 0.2816, 0.2762, 0.4928], ["F", "2i", 0.4424, 0.4089, 0.7844]]}}, "values": {"formation_energy_eV_per_atom": -0.502, "energy_above_hull_meV_per_atom": 262, "cohesive_energy_eV_per_atom": 5.2, "band_gap_eV": 2.13, "gap_is_direct": false, "least_direct_gap_eV": 2.2, "density_g_per_cm3": 1.73, "volume_Å3_per_atom": 10.06, "magnetic_order": "none", "covalent_groups_of_non_metals_per_formula_unit": {"C18H10F8": 1}, "dimensions_of_bonding": 0, "is_polar": false, "nearest_neighbours_Å": {"C–H": 1.08, "C–C": 1.35, "C–F": 1.35}, "neighbours": {"C1, C3, C4, C7 and C8": "1 H at 1.08 to 1.09 Å and 2 C at 1.35 to 1.45 Å (C–C–C 118 to 126°)", "C2": "1 F at 1.35 Å and 2 C at 1.38 Å", "C5 and C9": "3 C at 1.39 to 1.50 Å", "C6": "3 F at 1.35 Å and 1 C at 1.50 Å", "H1, H2, H3, H4 and H5": "1 C at 1.08 to 1.09 Å", "F1, F2, F3 and F4": "1 C at 1.35 Å"}, "lowest_mixture_of_other_formulas": [{"formula": "C", "share_of_atoms": 0.486}, {"formula": "HF", "space_group": "Cmc2_1", "share_of_atoms": 0.444, "formation_energy_eV_per_atom": -1.678, "structure_is_from": "our own calculations"}, {"formula": "CH4", "space_group": "I-43m", "share_of_atoms": 0.069, "formation_energy_eV_per_atom": -0.258, "structure_is_from": "the Materials Project"}], "energy_above_that_mixture_meV_per_atom": 262}, "measured": ["Measured at 100 K: a = 4.783 Å, b = 7.703 Å, c = 11.290 Å, α = 104.71°, β = 97.67° and γ = 104.07° (Liu et al., Organic letters, 2005; COD 1506465). The relaxed volume is 5.1% smaller. In the measured cell, the relaxed fractional coordinates put every atom but H within 0.12 Å of its measured place, and every H within 0.19 Å. A measured place of H is often rough, above all where it was found with X-rays, which hardly see H and put it too near the atom that it is bonded to.", "Measured: volume 10.60 Å³/atom (100 K, diffraction)."], "notes_on_the_results": {"notes": ["DFT reaches this structure both by itself and after a learned potential has taken the relaxation's first steps. No distortion of lower symmetry was looked for, except any that an order of spins or orbitals brings, so the crystal may be unstable against one.", "Its volume ends 5% smaller than in the measured structure from which it began. The calculation leaves out thermal and zero-point expansion.", "The strongest bonds, judged by their lengths, form separate C₁₈H₁₀F₈ groups, and the shortest contact between those is H–H at 2.34 Å. Between atoms other than H it is F–F at 2.69 Å.", "No moments survive from a start with parallel spins.", "The band gap is indirect, from the zone-boundary point k = (0.5, 0, −0.5) to the zone-boundary point k = (0, 0, 0.5). The least direct gap lies at the zone-boundary point k = (0.5, −0.5, 0). Here k is in the reciprocal axes of the conventional cell."]}, "run_times": {"relaxation_and_ground_state": ["The learned potential PET-MAD, first guess at the structure, which DFT may not use (36 atoms): 28 s on 4 vCPUs (AMD EPYC).", "r²SCAN+rVV10 single point, 2 runs (36 atoms, 30 k-points, spin-polarised): 8 to 13 s each on 16 vCPUs (AMD EPYC).", "r²SCAN+rVV10 relaxation, 5 runs (36 atoms): from 10 s (30 k-points, 2 steps) to 25 s (30 k-points, 14 steps) on 16 vCPUs (AMD EPYC), summing to 77 s.", "r²SCAN+rVV10 single point with band energies, 2 runs (36 atoms, 30 k-points): 8 s (bands at 29 k-points) and 17 s (bands at 115 k-points) on 16 vCPUs (AMD EPYC).", "Together these used 35 vCPU-minutes."]}}